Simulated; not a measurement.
{"formula": "La2Fe4Sb5", "space_group": "Cm", "property": "altermagnetism and spin splitting", "method": {"name": "r²SCAN", "program": "dft", "known_error": "Its classing of a given order agreed with a second analysis for all 137 antiferromagnets in our tests, so it is as sure as the calculated order and structure."}, "notes": ["The values leave out spin–orbit coupling.", "The remaining notes are on the crystal's structure and ground state.", "r²SCAN puts the magnetic metals Cr, Fe and Co too low in energy beside many of their compounds, so one that has been made can seem unstable, most of all where that element is among its competing phases.", "r²SCAN can give a metal moments that are too large, or that the real one lacks, and can choose the wrong order."], "structure": {"cell": {"a": 26.904, "b": 4.445, "c": 4.344, "beta": 99.09}, "sites": [["La", "2a", 0, 0, 0], ["La", "2a", 0.3063, 0, 0.3091], ["Fe", "2a", 0.105, 0, 0.6371], ["Fe", "2a", 0.6074, 0, 0.0883], ["Fe", "2a", 0.6558, 0, 0.6752], ["Fe", "2a", 0.7081, 0, 0.2095], ["Sb", "2a", 0.1619, 0, 0.1962], ["Sb", "2a", 0.4043, 0, 0.9043], ["Sb", "2a", 0.5469, 0, 0.5357], ["Sb", "2a", 0.7621, 0, 0.7649], ["Sb", "2a", 0.9032, 0, 0.4024]], "relaxed_in": "r²SCAN", "starting_structure": "a calculated one from the Alexandria database"}, "values": {"is_altermagnet": false, "largest_spin_moment_within_a_sphere_μB": 2.88}, "ground_state": {"method": "r²SCAN", "program": "dft", "energy_above_hull_meV_per_atom": 97, "magnetic_order": "antiferromagnetic"}, "notes_on_the_results": {"notes": ["In the calculated order, spins are parallel out to 2.60 Å, and opposed in all of the Fe3–Fe4 pairs at 2.64 Å and in all of the Fe2–Fe3 pairs at 2.67 Å. An element's sites are numbered as they come in the structure. The real crystal's pattern can be another.", "It isn't an altermagnet, since a translation takes one spin's atoms to the other's, which makes the two spins' bands the same at every k-point. None of the orders that were searched is one.", "The remaining notes are on the crystal's structure and ground state.", "The crystal's relaxation began in space group Imm2 with 11 atoms in the primitive cell, and didn't keep that symmetry."]}}